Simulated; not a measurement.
{"material": "amorphous Si₃₈Al₃₂Y₃₀ oxide", "family": "silicate glasses and oxynitrides", "design": {"base": "Si", "second": "Y", "second_percent": 30, "third": "Al", "third_percent": 32, "fourth": null, "fourth_percent": 0, "nitrogen": 0}, "nominal_atomic_percent": {"Al": 11.9, "O": 62.83, "Si": 14.13, "Y": 11.15}, "method": "One cell of this glass, which learned potentials quenched from the melt and DFT then relaxed. One cell's values scatter about the glass's. Springs kept the hot anions from pairing. So fast a quench leaves more disorder than a real glass has, and the composition may really crystallise or unmix. VASP then calculated the cells in r²SCAN+rVV10 at one k-point, without spin. A cell counts as relaxed if no force is over 0.15 eV/Å. A learned potential proposes how the ions follow a strain or a field, and directions in which it slides are pinned. That can leave one cell's modulus a fifth too high. The moduli are Voigt's averages, an upper bound. Neighbours are counted within 1.32 times the cation's usual distance to its three nearest anions, and their means are over the cations. The mean bond length averages each kind of bond's median. The formation energy is from the elements' crystals and molecules, whose runs had their own cutoff and k-meshes, with no correction. The electrons' responses are plain r²SCAN's. The spectrum is of independent electrons on a finer mesh, with the empty bands raised by HSE06's shift. Tauc's line is fitted where α is 30,000 to 200,000 per cm, and no gap is given where it ends well below the cells' lowest transitions. The index is at 633 nm, from ε∞ in a finite field, with that spectrum's dispersion.", "check_against_measurements": {"summary": "Against measurements on dense films and bulk glasses of oxides and oxynitrides, this method's mean error, and its root-mean-square error in a change, were: density 1% low and 5% (45 cases); Young's modulus 18% low and 21% (29 cases); index 1% high and 3% (34 cases); dielectric constant κ 3% low and 37% (76 cases); Tauc gap 13% low and 23% (31 cases, and 1 with no value). Over amorphous materials of all sorts, they were 1% high and 2% for 50 bond lengths, and 1% high and 13% for 53 coordination numbers. No formation energy or thermal conductivity was compared.", "properties": {"density": {"bar": "met", "least_change_taken_as_resolved": "12%"}, "Young's modulus": {"bar": "missed, with an error in a change of 21% (23% among films), against a bar of 11% and 64% for predicting no change", "least_change_taken_as_resolved": "26%"}, "refractive index": {"bar": "missed, with an error in a change of 4.1% among films, against a bar of 3.5% and 19% for predicting no change", "least_change_taken_as_resolved": "7%"}, "dielectric constant κ": {"bar": "missed, with an error in a change of 37% (45% among films), against a bar of 15% and 90% for predicting no change", "least_change_taken_as_resolved": "57%"}, "Tauc gap": {"bar": "missed, with an error in a change of 23%, against a bar of 9% and 39% for predicting no change", "least_change_taken_as_resolved": "26%"}, "mean bond length": {"bar": "missed, with an error in a change of 2.7% among films, against a bar of 2% and 22% for predicting no change", "least_change_taken_as_resolved": "4%"}, "mean coordination number": {"bar": "missed, with an error in a change of 13% (15% among films), against a bar of 10% and 69% for predicting no change", "least_change_taken_as_resolved": "17%"}}}, "atoms_in_the_cell": {"Al": 13, "O": 64, "Si": 14, "Y": 11}, "density_g_per_cm3": 3.453, "youngs_modulus_gpa": 99.791, "mean_coordination": 4.868, "mean_bond_length_angstrom": 1.964, "formation_energy_ev_per_atom": -3.335, "static_dielectric_constant": 9.292, "refractive_index": 1.688, "tauc_gap_ev": 6.28, "bulk_modulus_gpa": 88.984, "shear_modulus_gpa": 37.998, "electronic_dielectric_constant": 2.8, "hse06_gap_between_levels_at_gamma_ev": 5.654, "failures": [], "structure_from_the_learned_potential": {"cubic_cell_side_angstrom": 11.012, "positions_angstrom": {"Al": [[6.39, 10.535, 4.679], [6.299, 4.233, 8.598], [4.5, 4.702, 10.377], [1.385, 8.744, 4.757], [1.304, 6.339, 0.572], [10.302, 4.494, 4.038], [3.916, 6.316, 7.489], [8.861, 8.95, 0.086], [7.637, 1.684, 7.413], [4.049, 6.415, 1.792], [4.659, 1.131, 2.9], [7.121, 3.566, 0.743], [6.038, 7.514, 10.402]], "O": [[10.732, 6.371, 7.782], [0.124, 8.224, 3.634], [0.697, 3.29, 4.256], [1.175, 8.033, 1.101], [6.347, 2.889, 7.506], [8.931, 3.903, 4.936], [6.92, 6.323, 3.741], [7.807, 5.048, 8.506], [6.267, 0.824, 3.489], [1.908, 2.582, 1.738], [7.787, 1.197, 5.684], [9.602, 8.778, 1.69], [0.46, 3.914, 6.888], [3.04, 8.545, 4.342], [4.812, 8.806, 10.431], [3.918, 10.536, 2.66], [6.97, 0.244, 8.134], [3.171, 2.568, 7.935], [8.204, 10.552, 10.987], [1.032, 7.908, 6.269], [10.707, 5.654, 0.645], [5.304, 6.533, 6.479], [5.663, 9.096, 4.026], [8.107, 9.859, 4.732], [2.763, 3.779, 5.538], [8.809, 1.954, 9.944], [2.859, 0.886, 10.942], [1.242, 1.546, 6.242], [1.083, 10.445, 4.88], [10.199, 1.009, 0.888], [10.038, 8.282, 9.894], [6.273, 9.017, 6.852], [5.971, 3.835, 4.767], [3.496, 7.849, 8.215], [3.149, 3.617, 10.664], [4.463, 2.262, 1.534], [9.514, 0.961, 3.855], [2.24, 5.813, 7.097], [1.13, 10.336, 7.615], [4.074, 8.133, 2.028], [10.001, 10.962, 6.334], [2.483, 5.641, 1.666], [9.992, 3.554, 2.405], [9.193, 2.509, 7.61], [10.281, 4.208, 9.281], [4.953, 6.186, 0.24], [4.561, 5.379, 3.117], [1.68, 6.274, 9.886], [7.706, 1.968, 1.2], [6.425, 7.28, 8.712], [3.763, 1.982, 4.096], [7.651, 7.641, 0.029], [6.678, 4.049, 2.374], [9.574, 5.858, 2.983], [2.426, 9.548, 9.75], [4.419, 10.381, 8.319], [10.929, 5.764, 5.22], [6.044, 3.812, 10.365], [0.491, 2.04, 9.144], [7.97, 7.002, 6.342], [4.592, 5.049, 8.633], [8.412, 4.777, 0.56], [5.341, 0.223, 6.026], [0.944, 10.261, 2.08]], "Si": [[9.633, 4.948, 1.627], [5.8, 10.462, 7.4], [4.213, 9.05, 3.393], [3.092, 2.304, 0.664], [1.312, 3.111, 5.797], [8.728, 1.023, 0.294], [0.767, 6.309, 6.499], [0.613, 0.041, 6.27], [0.132, 8.834, 2.126], [6.554, 7.395, 7.078], [6.082, 4.978, 3.618], [8.958, 0.182, 5.139], [9.992, 2.621, 9.054], [3.876, 9.072, 9.15]], "Y": [[2.275, 0.848, 8.767], [0.866, 8.22, 8.688], [9.18, 6.158, 9.851], [2.897, 3.824, 3.317], [7.773, 2.495, 3.647], [9.25, 4.732, 6.891], [4.549, 2.535, 6.112], [1.586, 4.227, 8.811], [8.551, 7.526, 4.193], [0.249, 1.362, 2.597], [2.749, 9.767, 0.907]]}}, "structure_relaxed_by_dft": {"cubic_cell_side_angstrom": 10.971, "positions_angstrom": {"Al": [[6.386, 10.478, 4.682], [6.253, 4.2, 8.568], [4.454, 4.696, 10.328], [1.376, 8.713, 4.76], [1.319, 6.298, 0.564], [10.24, 4.482, 4.003], [3.894, 6.295, 7.435], [8.812, 8.913, 0.093], [7.617, 1.665, 7.382], [4.058, 6.395, 1.787], [4.63, 1.122, 2.916], [7.07, 3.552, 0.734], [6.016, 7.484, 10.375]], "O": [[10.658, 6.352, 7.787], [0.114, 8.206, 3.636], [0.7, 3.344, 4.218], [1.172, 7.979, 1.107], [6.324, 2.861, 7.474], [8.879, 3.87, 4.9], [6.963, 6.294, 3.785], [7.746, 5.034, 8.477], [6.241, 0.801, 3.481], [1.891, 2.606, 1.736], [7.759, 1.151, 5.66], [9.564, 8.748, 1.688], [0.455, 3.998, 6.83], [3.02, 8.467, 4.34], [4.78, 8.765, 10.41], [3.889, 10.494, 2.678], [6.963, 0.235, 8.126], [3.139, 2.56, 7.883], [8.128, 10.501, 10.942], [0.97, 7.889, 6.258], [10.706, 5.569, 0.604], [5.302, 6.498, 6.442], [5.637, 9.052, 4.041], [8.103, 9.789, 4.705], [2.77, 3.817, 5.512], [8.763, 1.931, 9.887], [2.875, 0.875, 10.938], [1.171, 1.602, 6.202], [1.131, 10.427, 4.863], [10.14, 0.986, 0.883], [10.0, 8.265, 9.865], [6.269, 8.987, 6.814], [5.94, 3.798, 4.742], [3.487, 7.831, 8.156], [3.122, 3.587, 10.599], [4.444, 2.298, 1.574], [9.507, 0.945, 3.85], [2.208, 5.827, 7.059], [1.177, 10.326, 7.585], [4.072, 8.104, 2.027], [9.984, 10.876, 6.322], [2.504, 5.602, 1.653], [9.92, 3.494, 2.382], [9.174, 2.489, 7.55], [10.228, 4.192, 9.228], [4.941, 6.165, 0.233], [4.579, 5.399, 3.125], [1.725, 6.251, 9.844], [7.644, 1.951, 1.188], [6.397, 7.279, 8.685], [3.701, 1.945, 4.107], [7.624, 7.592, 0.042], [6.679, 4.06, 2.367], [9.571, 5.823, 2.913], [2.41, 9.516, 9.719], [4.41, 10.352, 8.304], [10.77, 5.803, 5.2], [5.987, 3.787, 10.324], [0.495, 2.035, 9.113], [7.976, 6.97, 6.354], [4.562, 5.031, 8.585], [8.385, 4.728, 0.511], [5.327, 0.222, 6.013], [0.945, 10.225, 2.069]], "Si": [[9.609, 4.883, 1.574], [5.788, 10.422, 7.385], [4.194, 9.007, 3.403], [3.081, 2.309, 0.677], [1.307, 3.158, 5.758], [8.666, 1.008, 0.285], [0.709, 6.275, 6.485], [0.635, 0.067, 6.246], [0.136, 8.8, 2.115], [6.544, 7.367, 7.054], [6.092, 4.974, 3.627], [8.947, 0.151, 5.124], [9.95, 2.605, 9.005], [3.858, 9.035, 9.116]], "Y": [[2.295, 0.851, 8.772], [0.849, 8.213, 8.644], [9.145, 6.145, 9.791], [2.926, 3.83, 3.305], [7.75, 2.461, 3.612], [9.153, 4.734, 6.844], [4.521, 2.515, 6.093], [1.561, 4.231, 8.781], [8.629, 7.481, 4.207], [0.257, 1.361, 2.578], [2.763, 9.716, 0.908]]}}, "run_times": ["melt and quench on the learned potential PET-MAD-S 1.6 (with VASP's single points, to correct its pressure), 5 runs (97 to 102 atoms): 5,395 to 7,630 s each on 4 vCPUs (AMD EPYC).", "r²SCAN+rVV10 relaxation in VASP, 6 runs (97 to 102 atoms): 314 to 452 s each on 16 vCPUs (AMD EPYC, Intel Xeon).", "r²SCAN response to a field in VASP, 4 runs (97 to 102 atoms): 807 to 1,491 s each on 16 vCPUs (AMD EPYC, Intel Xeon).", "r²SCAN+rVV10 force constants in VASP, 4 runs (97 to 102 atoms): 415 to 678 s each on 16 vCPUs (AMD EPYC, Intel Xeon).", "r²SCAN+rVV10 elastic constants in VASP, 6 runs (97 to 102 atoms): 510 to 1,025 s each on 16 vCPUs (AMD EPYC, Intel Xeon).", "HSE06 levels in VASP, 4 runs (97 to 102 atoms): 199 to 233 s each on 16 vCPUs (AMD EPYC).", "r²SCAN optical spectrum in VASP, 4 runs (97 to 102 atoms): 461 to 1,022 s each on 16 vCPUs (AMD EPYC, Intel Xeon).", "melt and quench on the learned potential PET-MAD-S 1.6 (102 atoms): 6,738 s on 4 vCPUs (AMD EPYC)."]}